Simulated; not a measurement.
{"formula": "KLiMgS2", "space_group": "C2/m", "property": "electric field gradients and quadrupole couplings", "method": {"name": "r²SCAN", "program": "dft", "known_error": "In our tests on 74 crystals, 83 quadrupole couplings of various elements lay typically 10% from the measured ones, and within 25% four times in five, though small ones can be far off."}, "notes": ["The gradients are for atoms at rest. Vzz is the tensor's principal value of largest size. A coupling is the size of eQVzz/h, for the isotope's tabulated quadrupole moment Q (Stone, IAEA, INDC(NDS)-0833, 2021). A site's number counts its element's sites in the structure's order.", "The remaining notes are on the crystal's structure and ground state.", "The gap in r²SCAN is typically 20 to 30% too narrow, by our tests."], "structure": {"cell": {"a": 13.087, "b": 4.123, "c": 8.89, "beta": 99.12}, "sites": [["K", "4i", 0.1626, 0, 0.1583], ["Li", "4i", 0.1853, 0, 0.5553], ["Mg", "4i", 0.4441, 0, 0.3254], ["S", "4i", 0.1234, 0, 0.802], ["S", "4i", 0.3722, 0, 0.5722]], "relaxed_in": "r²SCAN", "starting_structure": "a calculated one from the Alexandria database"}, "values": {"sites": {"K": {"Vzz_1e21_V_per_m2": -2.18, "asymmetry": 0.12, "isotope": "39K", "quadrupole_coupling_size_MHz": 3.17, "highest_NQR_line_MHz": 1.59}, "Li": {"Vzz_1e21_V_per_m2": 0.026, "asymmetry": 0.04, "isotope": "7Li", "quadrupole_coupling_size_MHz": 0.026, "highest_NQR_line_MHz": 0.013}, "Mg": {"Vzz_1e21_V_per_m2": 1.07, "asymmetry": 0.31, "Vzz_axis": "towards a neighbouring S", "isotope": "25Mg", "quadrupole_coupling_size_MHz": 5.17, "highest_NQR_line_MHz": 1.52}, "S1": {"Vzz_1e21_V_per_m2": 2.47, "asymmetry": 0.28, "isotope": "33S", "quadrupole_coupling_size_MHz": 4.15, "highest_NQR_line_MHz": 2.1}, "S2": {"Vzz_1e21_V_per_m2": -2.49, "asymmetry": 0.48, "isotope": "33S", "quadrupole_coupling_size_MHz": 4.18, "highest_NQR_line_MHz": 2.17}}}, "ground_state": {"method": "r²SCAN", "program": "dft", "energy_above_hull_meV_per_atom": 5, "magnetic_order": "none"}, "notes_on_the_results": {"notes": ["The remaining notes are on the crystal's structure and ground state.", "The crystal lies 5 meV per atom above another structure of this formula, one from Alexandria in space group I-4m2."]}, "run_times": {"this_property": ["r²SCAN single point with electric field gradients (10 atoms, 200 k-points): 18 s on 4 vCPUs (Intel Xeon)."]}}